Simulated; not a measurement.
{"formula": "CaLa2Pt4Ge3", "space_group": "P-4m2", "property": "Bader charges", "method": {"name": "r²SCAN, with Bader's analysis of the density", "program": "our DFT code", "known_error": "In our tests on over 100 crystals, our DFT code's and VASP's mean charges of an element differed by 0.01 e in the median, and by about 0.3 e at most, in perchlorates, where our DFT code's match a calculation with all the electrons."}, "notes": ["Sites are numbered by element in the order of the structure's list, and are given only where an element's atoms differ by 0.05 e or more.", "A Bader charge is not an oxidation state: in a salt it's usually smaller, and in an alloy it also counts how the atoms share the space.", "Our own script averages the atoms' charges, and gives any maximum of the density on a bond between two like atoms of a non-metal or metalloid to those atoms.", "Electrons between the atoms, as in an electride, count as an atom's unless the density has a maximum there.", "The values leave out spin–orbit coupling."], "values": {"mean_charges_e": {"Ca": 1.29, "La": 1.64, "Pt": -1.18, "Ge": 0.05}, "charges_of_unlike_sites_e": {"Pt1": -0.92, "Pt2": -0.96, "Pt3": -1.42, "Ge1": -0.4, "Ge2": 0.28}, "mean_basin_volumes_Å3": {"Ca": 12.4, "La": 21.9, "Pt": 24.7, "Ge": 17.6}}, "structure": {"cell": {"a": 4.36, "c": 10.923}, "sites": [["Ca", "1a", 0, 0, 0], ["La", "2g", 0, 0.5, 0.2706], ["Pt", "1c", 0.5, 0.5, 0.5], ["Pt", "1d", 0, 0, 0.5], ["Pt", "2g", 0, 0.5, 0.8446], ["Ge", "1b", 0.5, 0.5, 0], ["Ge", "2g", 0, 0.5, 0.6204]], "relaxed_in": "r²SCAN", "starting_structure": "a calculated one from the Alexandria database"}, "ground_state": {"method": "r²SCAN", "program": "our DFT code", "energy_above_hull_meV_per_atom": 113, "magnetic_order": "none"}, "run_times": {"this_property": ["Our DFT code, r²SCAN single point with Bader charges (10 atoms, 432 k-points): 65 s on 4 vCPUs (Intel Xeon)."]}}